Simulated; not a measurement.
{"formula": "CsLiPdF6", "space_group": "P312", "property": "electric field gradients and quadrupole couplings", "method": {"name": "r²SCAN", "program": "dft", "known_error": "In our tests on 74 crystals, 83 quadrupole couplings of various elements lay typically 10% from the measured ones, and within 25% four times in five, though small ones can be far off."}, "notes": ["The gradients are for atoms at rest. Vzz is the tensor's principal value of largest size. A coupling is the size of eQVzz/h, for the isotope's tabulated quadrupole moment Q (Stone, IAEA, INDC(NDS)-0833, 2021).", "The remaining notes are on the crystal's structure and ground state.", "In our tests on compounds of Rh, Ir, Pd, Pt or Au with oxygen or a halogen, the gap in r²SCAN was typically 30 to 50% narrower than HSE06's, which may itself be too wide."], "structure": {"cell": {"a": 5.223, "c": 6.645}, "sites": [["Cs", "1a", 0, 0, 0], ["Li", "1d", "1/3", "2/3", 0.5], ["Pd", "1f", "2/3", "1/3", 0.5], ["F", "6l", 0.3745, 0.0193, 0.6626]], "relaxed_in": "r²SCAN", "starting_structure": "a calculated one from the Alexandria database"}, "values": {"sites": {"Cs": {"Vzz_1e21_V_per_m2": -15.6, "asymmetry": 0.0, "isotope": "133Cs", "quadrupole_coupling_size_MHz": 1.29, "highest_NQR_line_MHz": 0.277}, "Li": {"Vzz_1e21_V_per_m2": 0.021, "asymmetry": 0.0, "Vzz_axis": "along c", "isotope": "7Li", "quadrupole_coupling_size_MHz": 0.02, "highest_NQR_line_MHz": 0.01}, "Pd": {"Vzz_1e21_V_per_m2": null}, "F": {"Vzz_1e21_V_per_m2": 21.2, "asymmetry": 0.12}}}, "ground_state": {"method": "r²SCAN", "program": "dft", "energy_above_hull_meV_per_atom": 31, "magnetic_order": "none"}, "notes_on_the_results": {"notes": ["In 10²¹ V/m², Vzz comes out as +0.02 (asymmetry 0.00) at Pd. That isn't given as a value, since it's what is left of large parts that cancel, on which our codes have disagreed."]}, "run_times": {"this_property": ["r²SCAN single point with electric field gradients (9 atoms, 294 k-points): 10 s on 4 vCPUs (Intel Xeon)."]}}